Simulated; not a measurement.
{"formula": "Ca2Pt2InSn3", "space_group": "Cm", "property": "optical response and colour of a metal", "method": {"name": "r²SCAN", "program": "dft", "known_error": "In our tests on 21 metals, its reflectance near 633 nm missed the measured one by 4 percentage points in the median, but by 19 to 28 in copper, TiN and AuAl₂, and in an earlier test by 38 in VN."}, "notes": ["The spectrum is that of independent particles, without local fields or spin–orbit coupling. The free electrons' damping isn't calculated, but taken as 0.1 eV. The transitions between bands are smeared by 0.1 eV, and their lifetimes, which would smooth peaks and dips, are left out.", "A reflectance is a flat surface's at normal incidence, and the colour is that of its mirror reflection in daylight. They and ε are means over polarisations. The film is free-standing and has that mean ε, and the sunlight is AM1.5G. The sphere is far smaller than the wavelength, and a value for a range is a mean over photon energy. The dip is the lowest clear local minimum from 390 to 750 nm, and its place is only rough.", "The lowest plasmon is taken as the first energy at which ε₁ rises through zero with an ε₂ under 2, or under 5 if that zero is sharp. The strongest peak of energy loss can lie far higher. Over 8 eV ε₁ often grazes zero, so the plasmon can be many eV wide, and another zero could have counted. Its energy hasn't been tested against measurement."], "values": {"unscreened_plasma_energy_of_free_electrons_eV": 4.21, "least_unscreened_plasma_energy_over_polarisations_eV": 3.78, "polarisation_of_plasmon_and_onset": "in the direction in which the crystal conducts best", "lowest_plasmon_eV": 13.12, "interband_onset_eV": null, "reflectance_percent": {"450 nm": 54, "550 nm": 52, "633 nm": 52, "650 nm": 51}, "permittivity_at_633_nm": {"ε1": 1.4, "ε2": 19}, "dip_in_reflectance": {"wavelength_nm": 720, "reflectance_percent": 50}, "interband_ε2": {"0.5 eV": 38, "0.75 eV": 29, "1 eV": 26, "1.25 eV": 22, "1.5 eV": 19, "2 eV": 19, "3 eV": 12, "5 eV": 6.4}, "colour_CIELAB": {"L*": 78, "a*": -1, "b*": -1, "C*": 1}, "sunlight_absorbed_by_an_opaque_piece_percent": 44, "daylight_through_a_10_nm_film_percent": 24, "width_of_hyperbolic_range_eV": 0.0, "absorption_of_a_small_sphere_in_water_um2_per_um3": {"400 to 700 nm": 16, "700 to 1350 nm": 6.7}, "mean_interband_ε2_from_800_to_2500_nm": 26}, "structure": {"cell": {"a": 10.909, "b": 4.418, "c": 7.559, "beta": 90.59}, "sites": [["Ca", "2a", 0, 0, 0], ["Ca", "2a", 0.14, 0, 0.4993], ["Pt", "2a", 0.278, 0, 0.9963], ["Pt", "2a", 0.8609, 0, 0.506], ["In", "2a", 0.4296, 0, 0.2974], ["Sn", "2a", 0.4295, 0, 0.7024], ["Sn", "2a", 0.7096, 0, 0.7966], ["Sn", "2a", 0.7152, 0, 0.2051]], "relaxed_in": "r²SCAN", "starting_structure": "a calculated one from the Open Quantum Materials Database"}, "ground_state": {"method": "r²SCAN", "program": "dft", "energy_above_hull_meV_per_atom": 1, "magnetic_order": "none"}, "notes_on_the_results": {"notes": ["The free electrons' plasma energy is 4.21 eV (4.5 along c, 4.3 along b and 3.8 along a). The plasmon is given for light polarised in the direction in which the crystal conducts best. That polarisation's ε₁ first rises through zero at 1.49 eV, but with an ε₂ of 17 that is too damped to count as a plasmon. The lowest zero that is sharp, or has little loss, is the plasmon at 13.12 eV.", "For light polarised in the direction in which the crystal conducts best, the ε₂ of the transitions between bands is already over 1 at 0.3 eV, the lowest energy that is looked at, so no onset is given. A clear window, in which it stays under 1 just above the plasmon, is looked for only where the plasmon lies under 5 eV.", "At 633 nm, by axis, ε is −6.2 + 23i at 6° from a, 3.2 + 21i nearly perpendicular to the ab plane and 7.4 + 14i along b. Depending on the polarisation, the reflectance runs from 42 to 61%, a contrast of 19 points.", "The absorption of a small sphere of it in water has no strong, clear peak between 0.5 and 5 eV, but rises to 78 μm² per μm³ by 5 eV. The sphere's plasmon needs ε₁ near −3.5 and a small ε₂.", "From 0.71 eV to 3.43 eV, ε₁ is negative for one polarisation and positive for another, and that is the widest of several such stretches. But to count as hyperbolic it has to be larger in size than ε₂ in both, and no such range is 0.05 eV wide. Within that stretch it comes nearest at 2.32 eV, where ε is −6.4 + 18i nearly perpendicular to the bc plane and 6.0 + 17i along b."]}, "run_times": {"this_property": ["r²SCAN single point with independent-particle optics (8 atoms, 320 k-points, 80-point k-mesh for the optics, 129 bands, k·p interpolation between the k-points): 2.6 min on 4 vCPUs (AMD EPYC)."]}}